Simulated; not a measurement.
{"formula": "Sn2SbSe3", "space_group": "Immm", "property": "Mössbauer parameters", "of": {"nucleus": "121Sb"}, "method": {"name": "r²SCAN+rVV10", "program": "dft", "known_error": "In our tests its isomer shifts missed 16 measured ones by 0.5 mm/s on average, and its quadrupole couplings missed 83 measured ones of various elements, three of them Sb's, by 10% in the median."}, "notes": ["The parameters are for atoms at rest. Velocities are for the γ ray of 37.13 keV. The coupling is eQVzz, for the ground level's tabulated quadrupole moment Q of −543 mb (Stone, IAEA, INDC(NDS)-0833, 2021).", "The isomer shift is against InSb, from the density at the nucleus by a straight line that is fitted to the measured shifts of 16 sites. In our tests that line put InSb itself at +0.47 mm/s, and not at zero. How well it ranks similar crystals hasn't been tested.", "Spin–orbit coupling is left out, which can move the gradients at and beside Sn and Sb. In our tests it moved some heavy elements' by next to nothing, and Bi's in Bi₂Se₃ by over half."], "structure": {"cell": {"a": 4.332, "b": 6.058, "c": 12.15}, "sites": [["Sn", "4i", 0, 0, 0.3342], ["Sb", "2a", 0, 0, 0], ["Se", "2d", 0.5, 0, 0.5], ["Se", "4j", 0.5, 0, 0.1617]], "relaxed_in": "r²SCAN+rVV10", "starting_structure": "a calculated one from the Alexandria database"}, "values": {"sites": {"Sb": {"isomer_shift_mm_per_s": -6.12, "quadrupole_coupling_mm_per_s": 9.19, "Vzz_1e21_V_per_m2": -21.0, "asymmetry": 0.77, "Vzz_axis": "along b (towards a neighbouring Se)"}}}, "ground_state": {"method": "r²SCAN+rVV10", "program": "dft", "energy_above_hull_meV_per_atom": 133, "magnetic_order": "none"}, "notes_on_the_results": {"notes": ["By Löwdin's projections, Sb's valence shell holds 1.93 s and 2.70 p electrons, of which the p orbital along the axis of Vzz holds 1.06 electrons, and the two across it 0.82 each on average. These counts move charge from anions to cations, so they compare only between sites with like neighbours, and to about 0.03 electron. In our tests such counts followed large changes of a gradient, but not always those of about 10%. In a few test crystals an s electron was worth about −19 mm/s of shift, and a p electron +1."]}, "run_times": {"this_property": ["r²SCAN+rVV10 single point with electric field gradients, 2 runs (6 atoms): 8 s (1,280 k-points) and 19 s (2,560 k-points) on 16 vCPUs (Intel Xeon).", "r²SCAN+rVV10 single point (6 atoms, 512 k-points): 47 s on 4 vCPUs (Intel Xeon).", "Together these used 10 vCPU-minutes."]}}